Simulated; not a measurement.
{"formula": "Y2Co4GaGe3", "space_group": "P-4m2", "property": "altermagnetism and spin splitting", "method": {"name": "r²SCAN", "program": "dft", "known_error": "Its classing of a given order agreed with a second analysis for all 137 antiferromagnets in our tests, so it is as sure as the calculated order and structure."}, "notes": ["The remaining notes are on the crystal's structure and ground state.", "r²SCAN puts the magnetic metals Cr, Fe and Co too low in energy beside many of their compounds, so one that has been made can seem unstable, most of all where that element is among its competing phases.", "r²SCAN can give a metal moments that are too large, or that the real one lacks, and can choose the wrong order."], "caution": "The crystal's structure or ground state is in some doubt; see the notes after the results.", "values": {"is_altermagnet": false, "largest_spin_moment_within_a_sphere_μB": 1.34}, "structure": {"cell": {"a": 4.009, "c": 9.838}, "sites": [["Y", "2g", 0, 0.5, 0.253], ["Co", "1a", 0, 0, 0], ["Co", "1b", 0.5, 0.5, 0], ["Co", "2g", 0, 0.5, 0.6307], ["Ga", "1c", 0.5, 0.5, 0.5], ["Ge", "1d", 0, 0, 0.5], ["Ge", "2g", 0, 0.5, 0.8677]], "relaxed_in": "r²SCAN", "starting_structure": "a calculated one from the Alexandria database"}, "ground_state": {"method": "r²SCAN", "program": "dft", "energy_above_hull_meV_per_atom": 69, "magnetic_order": "antiferromagnetic"}, "notes_on_the_results": {"notes": ["In the calculated order, spins are opposed in half of the Co1–Co2 pairs at 2.83 Å and in half of the Co3–Co3 pairs at 3.83 Å. An element's sites are numbered as they come in the structure. The real crystal's pattern can be another.", "It isn't an altermagnet, since a translation takes one spin's atoms to the other's, which makes the two spins' bands the same at every k-point. None of the orders that were searched is one.", "The remaining notes are on the crystal's structure and ground state.", "In its magnetic order, a distortion strains the crystal by up to 0.5% and shifts atoms by up to 0.02 Å, which is averaged out in the structure that is given."]}}